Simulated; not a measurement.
{"formula": "CoMnSc2O6", "space_group": "P2_1/c", "property": "lattice thermal conductivity", "of": {"temperature_K": 600}, "method": {"name": "the phonons' Boltzmann equation with three-phonon, four-phonon and isotope scattering but none by spins, and wave-like tunnelling between branches, on forces from r²SCAN+U", "program": "The DFT code, phono3py 4.13 and FourPhonon 1.3, with our own scripts for the force constants", "known_error": "In our test of r²SCAN near 300 K on 7 crystals with such strongly damped phonons, it was typically a factor of 1.4 from the measured value, and mostly too low. None of those was a metal or a magnet, or held hydrogen."}, "notes": ["The crystal is taken as perfectly ordered, and any mixing of its elements on one kind of site, as in a solid solution, would usually lower the conductivity, and greatly if their masses differ widely.", "The conductivity is a mean over directions, for the perfect lattice as it is at 0 K, whether or not that survives to this temperature.", "The force constants were fitted to the forces in 70 randomly displaced supercells, with Born charges found by perturbation theory with PBEsol+U, on the crystal as relaxed in that, with a U of 3.32 eV on Co and 3.9 eV on Mn.", "The forces are those of the ferromagnetic state that was calculated, at 0 K. Heat that the spins carry is left out, and so is their scattering of phonons. That scattering would lower the lattice's part, above all where the spins are disordered. In our test at 300 K, MnF₂, MnO and MnTe, and NiO and Fe₂O₃ with a U, came out at 0.7 to 1.4 times their measured conductivities, but Cr₂O₃ at 3.4 times.", "The strongest bonds set the cubic forces' share, which says little of a loosely held atom.", "The carriers' medians are weighted by the heat that each mode carries, and that of the free path needn't be the product of the other two. These medians follow whichever modes still carry the heat, so more scattering can raise them.", "Branches are counted from the lowest at each wavevector.", "The phonons' mesh has 315 wavevectors, and a listed mode's share of the heat is that of all its equivalent wavevectors together. The modes nearest Γ also stand for the longer waves that the mesh misses, so their shares, and those of the lowest frequencies, depend on the mesh. The four-phonon rates are sampled at random, so the lifetime and share of a mode that is scattered mostly that way can be far off.", "Tunnelling between branches is in the conductivity, and is left out of the shares of the heat and of the medians.", "An element's sites are numbered in the order in which the structure lists them.", "The heat capacity and the diffusivity too are the vibrations' alone.", "Wavevectors q are in the reciprocal axes of the conventional cell.", "The remaining notes are on the crystal's structure and ground state.", "In our tests on oxides, the gap in r²SCAN with a U missed measured ones by 0.5 eV on average, and was about as often too wide as too narrow.", "r²SCAN+U can choose the wrong magnetic order, or give one to a crystal that really has none."], "caution": "Some of these results are doubtful; see the notes after them.", "values": {"conductivity_W_per_m_K": 2.6, "conductivity_by_axis_W_per_m_K": {"a": 2.7, "b": 2.8, "c": 2.4}, "principal_conductivities_W_per_m_K": [2.2, 2.7, 2.8], "isotopically_pure_conductivity_W_per_m_K": 2.6, "conductivity_in_100_nm_grains_W_per_m_K": 2.4, "conductivity_by_axis_within_one_100_nm_grain_W_per_m_K": {"a": 2.5, "b": 2.6, "c": 2.2}, "frequency_below_which_heat_is_carried_in_100_nm_grains_cm-1": {"50%": 95, "90%": 407}, "percent_of_heat_by_the_lowest_three_branches_in_100_nm_grains": 56, "lattice_thermal_diffusivity_mm2_per_s": 0.67, "isochoric_heat_capacity_MJ_per_m3_K": 3.83, "heat_carriers": {"median_free_path_nm": 6.3, "median_speed_km_per_s": 3.7, "median_lifetime_ps": 1.5, "percent_of_heat_capacity_that_carries_half_the_heat": 0.51}, "frequency_below_which_heat_is_carried_cm-1": {"50%": 80, "90%": 373}, "percent_of_heat_by_frequency_cm-1": {"0 to 100": 58, "100 to 200": 17, "200 to 300": 11, "300 to 400": 5, "400 to 500": 2, "500 to 600": 3, "over 600": 4}, "percent_of_heat_by_branch": {"1": 20, "2": 23, "3": 18, "4": 5, "5": 1, "6": 1, "7 to 60": 32}, "modes_that_carry_the_most_heat": [{"branch": 3, "at": "q = (0, 1/7, 0)", "equivalent_wavevectors": 2, "frequency_cm-1": 80, "speed_km_per_s": 8.8, "lifetime_ps": 3.5, "percent_of_heat": 4.7}, {"branch": 2, "at": "q = (1/9, 1/7, −1/5)", "equivalent_wavevectors": 4, "frequency_cm-1": 55, "speed_km_per_s": 4.3, "lifetime_ps": 8.3, "percent_of_heat": 4.3}, {"branch": 3, "at": "q = (1/9, 0, −1/5)", "equivalent_wavevectors": 2, "frequency_cm-1": 65, "speed_km_per_s": 7.7, "lifetime_ps": 3.8, "percent_of_heat": 3.3}, {"branch": 1, "at": "q = (0, 0, 1/5)", "equivalent_wavevectors": 2, "frequency_cm-1": 33, "speed_km_per_s": 4.0, "lifetime_ps": 13, "percent_of_heat": 3.2}, {"branch": 3, "at": "q = (1/9, 0, 0)", "equivalent_wavevectors": 2, "frequency_cm-1": 66, "speed_km_per_s": 7.4, "lifetime_ps": 3.8, "percent_of_heat": 3.1}, {"branch": 1, "at": "q = (0, 1/7, 0)", "equivalent_wavevectors": 2, "frequency_cm-1": 38, "speed_km_per_s": 4.2, "lifetime_ps": 9.4, "percent_of_heat": 2.9}, {"branch": 2, "at": "q = (1/9, 1/7, 0)", "equivalent_wavevectors": 4, "frequency_cm-1": 56, "speed_km_per_s": 4.4, "lifetime_ps": 4.9, "percent_of_heat": 2.6}, {"branch": 1, "at": "q = (1/9, 0, −1/5)", "equivalent_wavevectors": 2, "frequency_cm-1": 31, "speed_km_per_s": 3.6, "lifetime_ps": 13, "percent_of_heat": 2.4}], "heat_capacity_weighted_anharmonic_linewidth_percent_of_frequency": 6.7, "cubic_forces_at_classical_thermal_displacements_percent_of_harmonic": 20, "four_phonon_percent_of_heat_carrying_phonons_scattering": 20, "tunnelling_percent_of_conductivity": 41}, "structure": {"cell": {"a": 5.009, "b": 5.35, "c": 8.937, "beta": 123.25}, "sites": [["Co", "2a", 0, 0, 0], ["Mn", "2d", 0.5, 0, 0.5], ["Sc", "4e", 0.2153, 0.0736, 0.7444], ["O", "4e", 0.1329, 0.1839, 0.436], ["O", "4e", 0.2432, 0.7052, 0.419], ["O", "4e", 0.4074, 0.0647, 0.2647]], "relaxed_in": "r²SCAN+U (U = 2.3 eV on Co and 1.7 eV on Mn)", "starting_structure": "a guess, made by putting other elements into a known structure and scaling its cell"}, "ground_state": {"method": "r²SCAN+U", "program": "dft", "energy_above_hull_meV_per_atom": 33, "magnetic_order": "ferromagnetic"}, "notes_on_the_results": {"notes": ["Those differ slightly, which adds to the error of any difference between the runs, and can by itself fail a check.", "The direction of the lowest principal value lies 5° from the normal to a and b.", "The conductivity would be 17% higher without four-phonon scattering, and unchanged in the relaxation-time approximation.", "Our own correction for the longest sound waves, which phono3py's mesh samples poorly, gives 10% of the conductivity.", "The grains' walls are taken to scatter every phonon. The conductivity in grains includes 1.1 W/(m K) of tunnelling, which was calculated again with the walls' scattering added to the modes' widths. The values by axis within one grain include tunnelling.", "Tunnelling isn't calculated again for the mean values without four-phonon scattering and with one isotope of each element, but is held at 1.1 W/(m K).", "By the fitted force constants, the lowest optical mode at Γ is 99 cm⁻¹, with 45% of its kinetic energy on O (28% on O1 and 16% on O2), 27% on Sc, 17% on Mn and 11% on Co; and the lowest mode of the waves that double the cell, at q = (0, 0, 1/2), is 79 cm⁻¹, moving the atoms mostly along a, with 35% of its kinetic energy on O (15% on O1 and 11% on O2), 30% on Sc, 21% on Co and 15% on Mn. A mode can be low because its atoms are heavy, so these shares needn't show which atom is held most loosely.", "At 600 K its phonons are strongly damped. Heat then also shifts their frequencies, which is left out, and can change the value by a third or more.", "A separate calculation of its harmonic spectrum, by frozen waves, found no imaginary mode at its own wavevectors."]}, "run_times": {"this_property": ["Drawing of randomly displaced supercells: 2 s on 4 vCPUs (AMD EPYC).", "r²SCAN+U single point, 72 runs (spin-polarised): from 34 s (60 atoms, 12 k-points) to 40 min (100 atoms, 12 k-points) on 16 vCPUs, summing to 5.6 h.", "r²SCAN+U single point, with its SCF unconverged, 2 runs (100 atoms, spin-polarised): 16 min (2×2×2 k-mesh) and 18 min (8 k-points) on 16 vCPUs.", "r²SCAN+U single point, 2 runs (100 atoms, spin-polarised): 55 min (8 k-points) and 60 min (2×2×2 k-mesh) on 32 vCPUs (Intel Xeon).", "PBEsol+U single point, 4 runs (20 atoms, spin-polarised): from 8 s (24 k-points, light settings) to 26 s (60 k-points) on 4 vCPUs (Intel Xeon), summing to 59 s.", "PBEsol+U single point (20 atoms, 200 k-points, spin-polarised): 13 s on 16 vCPUs (AMD EPYC).", "PBEsol+U search for the lowest filling of the orbitals, 2 runs (20 atoms, spin-polarised, light settings): 15 s (18 k-points) and 2.3 min (12 k-points) on 4 vCPUs (Intel Xeon).", "PBEsol+U relaxation (20 atoms, 60 k-points, spin-polarised, 6 steps): 31 s on 16 vCPUs (Intel Xeon).", "PBEsol+U single point with band energies, 4 runs (20 atoms, 200 k-points, spin-polarised): from 20 s (bands at 126 k-points) to 44 s (bands at 85 k-points) on 16 vCPUs, summing to 1.9 min.", "PBEsol+U DFPT permittivity and Born charges with their ground state (20 atoms, 120 k-points, further k-points of its own for the field's response, spin-polarised): 2.8 min on 16 vCPUs (AMD EPYC).", "phono3py and FourPhonon, phonon Boltzmann transport with three-phonon scattering and randomly sampled four-phonon processes, after a fit of force constants to given forces (20 atoms, 315 three-phonon q-points): 4.7 min on 16 vCPUs (Intel Xeon).", "Together these used 163 vCPU-hours."]}}